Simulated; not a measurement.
{"material": "Mg3In", "space_group": "R-3m (166)", "method": "Plane-wave PAW DFT in our DFT code, on a perfect, fully ordered crystal, which may really be disordered, or stable only at another pressure or temperature. The main method, r²SCAN, relaxed it at 0 K within its space group, and searched its primitive cell for a lower electronic or magnetic state. Its Fermi surface is in r²SCAN, PBEsol, LAK (the meta-GGA of Lebeda, Aschebrock and Kümmel), HSE06 and r²SCAN with spin–orbit coupling, all from that structure and any moments, with no further search. Spin–orbit coupling is left out unless it's named. The interpolated bands were cut into sheets at a row of energies, for a thermal mean at 295 K, and Chambers's formula was summed over the electrons' semiclassical orbits on them, without magnetic breakdown. Except in any section on phonons, the scattering isn't calculated. Every state is assumed to have either the same mean free path λ or the same relaxation time, whose size then cancels from the weak-field Hall coefficient. In r²SCAN, PBEsol, LAK, HSE06 and r²SCAN with spin–orbit coupling the sheets are the program's coarser ones, since the run with the usual ones failed. The Hall tensors for assumed scattering in r²SCAN, PBEsol, LAK, HSE06 and r²SCAN with spin–orbit coupling, at 295 K, and any bands' parts of them, come instead from further runs, in which our own code summed the weak-field limit of Chambers's formula over the sheets' triangles, with no orbits. Those sheets were cut at the usual accuracy, though in PBEsol, LAK, HSE06 and r²SCAN with spin–orbit coupling without the program's optional refinement.", "definitions": "The Hall tensor R is that of E = (R B) × J, and is negative for electrons. Its mean is a third of its trace. The Hall density is 1/|eR|, from that mean, and counts the carriers only for a single round pocket. ρλ is the resistivity times an equal path, and its mean is that of the mean conductivity. The Hall mobility is the size of the mean R over the mean resistivity, so in an anisotropic metal it mixes directions. It's left out where the anisotropy is extreme, or puts it above the mobility for every choice of axes. The ballistic conductance is per area of the named plane. x lies along a, y in the plane of a and b, and z at right angles to both.", "tests": "Our tests, as shares of a Hall tensor's largest component (or of 0.5e-10 m³/C, if that is more), for assumed scattering: in the main method, finer meshes and sheets moved about 4,000 metals' tensors at 0 K by a median 0.3%, about one in 100 by over 10%, and the worst by 56%. Our own sum over the triangles stands in for the orbits where the usual sheets failed, where ρλ differs over tenfold between directions, or where the tensors at 0 and 295 K lie very far apart. In PBEsol, VASP with BoltzTraP2 repeated 131 cells of up to 8 atoms within a median 2.5% for equal paths and 5% for equal times, though a tenth were over about 20% off, and the worst 73%. The finer settings moved the mean transverse magnetoresistance at 100 T nm by a median 0.3% of itself and up to 20%, where it's over 0.001%. HSE06's k-mesh is twice as coarse as the others', and neither it nor the phonons' meshes were tested.", "lab_check": "Our Hall coefficients missed their lab check, which was fixed beforehand for equal paths. In 15 nonmagnetic compounds at room temperature, two of them silicides and none an aluminide, the main method's differed from the measured ones by a median 59%, with one sign wrong, and 5 of 14 elements' signs were wrong too. For equal times the compounds' differed by 57%, with no sign wrong. With the phonons' own scattering they differed by 39%, with no sign wrong, in the 14 that gave a value. Most of the measurements are of films or were read off figures, and three doubtful ones were left out. Other studies of three of our worst misses, which we looked for only afterwards, differ from those used by up to tenfold and lie nearer to ours, so these figures may overstate our errors up to twofold.", "series": ["The In–Mg system: Hall coefficients"], "doubts": ["Some of these results are doubtful; see the notes after them."], "with_the_phonons'_scattering": "Its phonons weren't calculated, so its stability is unchecked too.", "Hall_coefficient_at_295_K_for_assumed_scattering_1e-10_m3_C": {"r²SCAN": {"equal_mean_free_paths": {"field along a": 1.48, "field along c": -2.02, "mean": 0.312}, "equal_relaxation_times": {"field along a": 1.38, "field along c": -0.702, "mean": 0.687}}, "PBEsol": {"equal_mean_free_paths": {"field along a": 0.51, "field along c": -1.6, "mean": -0.195}, "equal_relaxation_times": {"field along a": 0.486, "field along c": -0.548, "mean": 0.142}}, "LAK": {"equal_mean_free_paths": {"field along a": 1.56, "field along c": -1.73, "mean": 0.467}, "equal_relaxation_times": {"field along a": 1.46, "field along c": -0.547, "mean": 0.793}}, "HSE06": {"equal_mean_free_paths": {"field along a": 1.11, "field along c": -1.95, "mean": 0.09}, "equal_relaxation_times": {"field along a": 0.93, "field along c": -0.727, "mean": 0.378}}, "r²SCAN with spin–orbit coupling": {"equal_mean_free_paths": {"field along a": 1.26, "field along c": -2.29, "mean": 0.077}, "equal_relaxation_times": {"field along a": 0.856, "field along c": -1.31, "mean": 0.134}}}, "its_mean_for_equal_paths": {"sign": "The methods disagree on its sign.", "range_across_methods_1e-10_m3_C": 0.662, "as_percent_of_their_mean_size": 290.0, "equal_times_give_the_opposite_sign_in": ["PBEsol"]}, "from_that_mean": {"r²SCAN": {"sign": "as of holes", "Hall_density_1e22_per_cm3": 20.0, "Hall_density_per_atom": 4.44, "Hall_mobility_for_each_nm_of_path_cm2_V_s": 0.243}, "LAK": {"sign": "as of holes", "Hall_density_1e22_per_cm3": 13.4, "Hall_density_per_atom": 2.97, "Hall_mobility_for_each_nm_of_path_cm2_V_s": 0.374}}, "by_band_in_r²SCAN_for_equal_paths": {"about": "The bands near the Fermi level, upwards in energy, but for those with next to no part. Two that a screw axis sticks together on a face of the zone count as one.", "bands": [{"percent_of_the_conductivity": 1.4, "part_of_the_mean_Hall_coefficient_1e-10_m3_C": 0.435}, {"percent_of_the_conductivity": 4.9, "part_of_the_mean_Hall_coefficient_1e-10_m3_C": 0.872}, {"percent_of_the_conductivity": 12.0, "part_of_the_mean_Hall_coefficient_1e-10_m3_C": 1.76}, {"percent_of_the_conductivity": 41.5, "part_of_the_mean_Hall_coefficient_1e-10_m3_C": 0.566}, {"percent_of_the_conductivity": 18.2, "part_of_the_mean_Hall_coefficient_1e-10_m3_C": -1.26}, {"percent_of_the_conductivity": 11.0, "part_of_the_mean_Hall_coefficient_1e-10_m3_C": -0.524}, {"percent_of_the_conductivity": 9.5, "part_of_the_mean_Hall_coefficient_1e-10_m3_C": -1.04}, {"percent_of_the_conductivity": 1.4, "part_of_the_mean_Hall_coefficient_1e-10_m3_C": -0.497}]}, "magnetoresistance": {"about": "The rise of the resistivity in a field, in % and to no finer than 0.001, for equal paths. It depends only on the field times the path. A mean is over fields and currents along x, y and z. These values have no lab check.", "transverse_mean": {"r²SCAN": {"100 T nm": 7.2, "1000 T nm": 110.0}, "PBEsol": {"100 T nm": 7.7, "1000 T nm": 110.0}, "LAK": {"100 T nm": 7.5, "1000 T nm": 110.0}, "HSE06": {"100 T nm": 7.1, "1000 T nm": 110.0}, "r²SCAN with spin–orbit coupling": {"100 T nm": 6.7, "1000 T nm": 110.0}}, "longitudinal_mean": {"r²SCAN": {"100 T nm": 4.1, "1000 T nm": 48.0}, "PBEsol": {"100 T nm": 4.4, "1000 T nm": 49.0}, "LAK": {"100 T nm": 4.3, "1000 T nm": 50.0}, "HSE06": {"100 T nm": 4.0, "1000 T nm": 47.0}, "r²SCAN with spin–orbit coupling": {"100 T nm": 3.8, "1000 T nm": 46.0}}, "in_r²SCAN_at_100_T_nm": {"field along x": {"current along x": 4.0, "current along y": 6.3, "current along z": 8.7}, "field along y": {"current along x": 6.4, "current along y": 3.9, "current along z": 8.7}, "field along z": {"current along x": 6.4, "current along y": 6.5, "current along z": 4.3}}}, "Fermi_surface": {"r²SCAN": {"rho_lambda_1e-16_ohm_m2": {"along a": 13.0, "along c": 12.6, "mean": 12.8}, "mean_speed_1e5_m_s": 9.59, "ballistic_conductance_1e15_S_m2": {"(0001)": 0.584, "(10-10)": 0.573, "(11-20)": 0.577, "(10-11)": 0.577}}, "PBEsol": {"rho_lambda_1e-16_ohm_m2": {"along a": 12.4, "along c": 11.9, "mean": 12.2}, "mean_speed_1e5_m_s": 9.43, "ballistic_conductance_1e15_S_m2": {"(0001)": 0.615, "(10-10)": 0.601, "(11-20)": 0.605, "(10-11)": 0.605}}, "LAK": {"rho_lambda_1e-16_ohm_m2": {"along a": 12.5, "along c": 12.3, "mean": 12.5}, "mean_speed_1e5_m_s": 9.98, "ballistic_conductance_1e15_S_m2": {"(0001)": 0.596, "(10-10)": 0.591, "(11-20)": 0.596, "(10-11)": 0.595}}, "HSE06": {"rho_lambda_1e-16_ohm_m2": {"along a": 13.0, "along c": 12.4, "mean": 12.8}, "mean_speed_1e5_m_s": 10.3, "ballistic_conductance_1e15_S_m2": {"(0001)": 0.587, "(10-10)": 0.572, "(11-20)": 0.575, "(10-11)": 0.577}}, "r²SCAN with spin–orbit coupling": {"rho_lambda_1e-16_ohm_m2": {"along a": 13.2, "along c": 12.9, "mean": 13.1}, "mean_speed_1e5_m_s": 9.43, "ballistic_conductance_1e15_S_m2": {"(0001)": 0.57, "(10-10)": 0.565, "(11-20)": 0.567, "(10-11)": 0.568}}}, "at_0_K": {"Hall_coefficient_1e-10_m3_C": {"r²SCAN": {"equal_mean_free_paths": {"field along a": 0.91, "field along c": -2.84, "mean": -0.339}, "equal_relaxation_times": {"field along a": 1.3, "field along c": -0.933, "mean": 0.554}}}, "largest_change_of_a_component_with_finer_meshes_and_sheets_in_r²SCAN": {"equal_mean_free_paths": {"1e-10_m3_C": 0.001, "percent_of_the_largest_component": 0.0}, "equal_relaxation_times": {"1e-10_m3_C": 0.003, "percent_of_the_largest_component": 0.2}}}, "copper_calculated_likewise": {"Hall_coefficient_at_295_K_1e-10_m3_C": {"with_the_phonons'_scattering": {"r²SCAN": -0.399, "PBEsol": -0.389, "RPBE": -0.477}, "equal_mean_free_paths": {"r²SCAN": -0.357, "PBEsol": -0.358, "LAK": -0.35, "HSE06": -0.375}, "equal_relaxation_times": {"r²SCAN": -0.452, "PBEsol": -0.453, "LAK": -0.444, "HSE06": -0.472}}, "transverse_magnetoresistance_at_100_T_nm_percent": {"r²SCAN": 0.027, "PBEsol": 0.027, "LAK": 0.027, "HSE06": 0.028}}, "structure_in_r²SCAN": {"conventional_cell": {"lengths_A": [6.3075, 6.3075, 30.9176], "angles_deg": [90.0, 90.0, 120.0]}, "primitive_vectors_A": [[3.1538, 1.8208, 10.3059], [-3.1538, 1.8208, 10.3059], [0.0, -3.6417, 10.3059]], "fractional_sites": [["Mg", 0.3749, 0.875, 0.3749], ["Mg", 0.3749, 0.3749, 0.875], ["Mg", 0.875, 0.3749, 0.3749], ["Mg", 0.6251, 0.125, 0.6251], ["Mg", 0.125, 0.6251, 0.6251], ["Mg", 0.6251, 0.6251, 0.125], ["Mg", 0.7915, 0.292, 0.7915], ["Mg", 0.7915, 0.7915, 0.292], ["Mg", 0.292, 0.7915, 0.7915], ["Mg", 0.2085, 0.708, 0.2085], ["Mg", 0.708, 0.2085, 0.2085], ["Mg", 0.2085, 0.2085, 0.708], ["In", 0.1256, 0.1256, 0.1256], ["In", 0.8744, 0.8744, 0.8744], ["In", 0.2906, 0.2906, 0.2906], ["In", 0.7094, 0.7094, 0.7094]]}, "notes_on_the_results": {"doubts": ["In HSE06 the program warned of a possible lower state, with a gap or unpaired spins, though true metals can get that warning too. None was searched for.", "In r²SCAN its bands' parts of the mean Hall coefficient for equal paths nearly cancel, so unequal scattering could change even its sign."]}, "run_times": ["r²SCAN relaxation of the crystal, with a search for lower electronic states, in our DFT code (16 atoms): 287 s on 32 vCPUs (Intel Xeon).", "r²SCAN Fermi sheets at 295 K, with their orbits in a magnetic field, in our DFT code, in which at least one calculation stopped for want of memory: 91 s on 16 vCPUs (Intel Xeon).", "r²SCAN Fermi sheets at 295 K, with their orbits in a magnetic field, in our DFT code (16 atoms): 263 s on 16 vCPUs (Intel Xeon).", "r²SCAN Fermi sheets at 0 K, with their orbits in a magnetic field, in our DFT code, 2 runs (16 atoms): 138 to 190 s each on 16 vCPUs (AMD EPYC).", "PBEsol Fermi sheets at 295 K, with their orbits in a magnetic field, in our DFT code, in which at least one calculation stopped for want of memory: 52 s on 16 vCPUs (AMD EPYC).", "PBEsol Fermi sheets at 295 K, with their orbits in a magnetic field, in our DFT code (16 atoms): 160 s on 16 vCPUs (Intel Xeon).", "LAK Fermi sheets at 295 K, with their orbits in a magnetic field, in our DFT code, in which at least one calculation stopped for want of memory: 65 s on 16 vCPUs (AMD EPYC).", "LAK Fermi sheets at 295 K, with their orbits in a magnetic field, in our DFT code (16 atoms): 115 s on 16 vCPUs (AMD EPYC).", "HSE06 Fermi sheets at 295 K, with their orbits in a magnetic field, in our DFT code, in which at least one calculation stopped for want of memory: 173 s on 16 vCPUs (Intel Xeon).", "HSE06 Fermi sheets at 295 K, with their orbits in a magnetic field, in our DFT code (16 atoms): 184 s on 16 vCPUs (AMD EPYC).", "r²SCAN with spin–orbit coupling Fermi sheets at 295 K, with their orbits in a magnetic field, in our DFT code, in which at least one calculation stopped for want of memory, 2 runs: 326 to 488 s each on 16 vCPUs (AMD EPYC 9755, Intel Xeon).", "r²SCAN with spin–orbit coupling Fermi sheets at 295 K, with their orbits in a magnetic field, in our DFT code (16 atoms): 103 s on 32 vCPUs (AMD EPYC).", "r²SCAN Fermi sheets at 295 K, for the sum over their triangles, in our DFT code, in which at least one calculation stopped for want of memory: 35 s on 16 vCPUs (AMD EPYC).", "r²SCAN Fermi sheets at 295 K, for the sum over their triangles, in our DFT code (16 atoms): 1,019 s on 32 vCPUs (Intel Xeon).", "PBEsol Fermi sheets at 295 K, for the sum over their triangles, in our DFT code, in which at least one calculation stopped for want of memory: 67 s on 16 vCPUs (AMD EPYC).", "PBEsol Fermi sheets at 295 K, for the sum over their triangles, in our DFT code (16 atoms): 68 s on 32 vCPUs (Intel Xeon).", "LAK Fermi sheets at 295 K, for the sum over their triangles, in our DFT code, in which at least one calculation stopped for want of memory: 66 s on 16 vCPUs (AMD EPYC).", "LAK Fermi sheets at 295 K, for the sum over their triangles, in our DFT code (16 atoms): 290 s on 32 vCPUs (Intel Xeon).", "HSE06 Fermi sheets at 295 K, for the sum over their triangles, in our DFT code, in which at least one calculation stopped for want of memory: 197 s on 16 vCPUs (Intel Xeon).", "HSE06 Fermi sheets at 295 K, for the sum over their triangles, in our DFT code (16 atoms): 158 s on 32 vCPUs (Intel Xeon).", "r²SCAN with spin–orbit coupling Fermi sheets at 295 K, for the sum over their triangles, in our DFT code, in which at least one calculation stopped for want of memory: 216 s on 16 vCPUs (Intel Xeon).", "r²SCAN with spin–orbit coupling Fermi sheets at 295 K, for the sum over their triangles, in our DFT code, in which at least one calculation stopped for want of memory: 63 s on 32 vCPUs (AMD EPYC).", "r²SCAN with spin–orbit coupling Fermi sheets at 295 K, for the sum over their triangles, in our DFT code (16 atoms): 100 s on 32 vCPUs (AMD EPYC)."]}